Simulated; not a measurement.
{"formula": "VPdPt", "space_group": "Cmcm", "property": "magnetic ordering temperature, exchange couplings and magnons", "method": {"name": "r²SCAN linear response, with a classical Monte Carlo", "program": "The DFT code and UppASD 6.0.2"}, "notes": ["The spins are turned slightly, with all the electrons free to relax, and the energy is mapped on E = −Σ J e·e over pairs of unit vectors, so a positive J favours parallel spins.", "The response is on a k-mesh of 540 points, with 132 empty bands and a smearing of 0.1 eV.", "The model leaves out anisotropy, which can hold a collinear order against a small gain.", "The Curie–Weiss temperature is much rougher than an ordering temperature, and can have the wrong sign where couplings compete.", "A coupling's neighbours are the number of such pairs that an atom of its first site has, on average.", "The values leave out spin–orbit coupling.", "The remaining notes are on the crystal's structure and ground state.", "r²SCAN can give a metal moments that are too large, or that the real one lacks, and can choose the wrong order."], "caution": "Some of these results are doubtful; see the notes after them.", "structure": {"cell": {"a": 2.73, "b": 14.414, "c": 4.428}, "sites": [["V", "4c", 0, 0.0554, 0.25], ["Pd", "4c", 0, 0.7184, 0.25], ["Pt", "4c", 0, 0.3957, 0.25]], "relaxed_in": "r²SCAN", "starting_structure": "a calculated one from the Alexandria database"}, "values": {"neel_temperature_K": null, "mean_field_temperature_K": null, "curie_weiss_temperature_K": -573, "model_keeps_the_order": false, "magnon_bandwidth_meV": null, "mean_spins_with_what_they_induce_μB": {"V": 1.39}, "chief_couplings": [{"pair": "V–V", "distance_Å": 2.73, "neighbours": 2, "spins": "opposed", "J_meV": -45.0}, {"pair": "V–V", "distance_Å": 2.73, "neighbours": 1, "spins": "opposed", "J_meV": -19.3}, {"pair": "V–V", "distance_Å": 2.73, "neighbours": 1, "spins": "parallel", "J_meV": 11.5}, {"pair": "V–V", "distance_Å": 3.86, "neighbours": 4, "spins": "half opposed", "J_meV": {"from": -9.9, "to": -7.1}}, {"pair": "V–V", "distance_Å": 4.43, "neighbours": 2, "spins": "opposed", "J_meV": -12.5}, {"pair": "V–V", "distance_Å": 5.2, "neighbours": 4, "spins": "parallel", "J_meV": 3.3}, {"pair": "V–V", "distance_Å": 5.46, "neighbours": 2, "spins": "parallel", "J_meV": 4.8}, {"pair": "V–V", "distance_Å": 6.11, "neighbours": 2, "spins": "opposed", "J_meV": -0.9}, {"pair": "V–V", "distance_Å": 6.11, "neighbours": 2, "spins": "parallel", "J_meV": 0.6}, {"pair": "V–V", "distance_Å": 7.29, "neighbours": 4, "spins": "half opposed", "J_meV": 0.9}]}, "ground_state": {"method": "r²SCAN", "program": "dft", "energy_above_hull_meV_per_atom": 17, "magnetic_order": "antiferromagnetic"}, "notes_on_the_results": {"notes": ["In this calculation it is a metal.", "All of one atom's couplings add up to: V +179 meV. In such a sum each counts as positive where it favours this order. The model fades them out between 7 and 14 Å, and each sum is of the faded ones, though the chief couplings are given whole. Pairs that the crystal's symmetry relates have different couplings in this order, which no Heisenberg model on a rigid lattice would give. The couplings are therefore averaged for all but the magnons, and then add up to: V +138 meV. In the model, parallel spins lie 143 meV per spin above this order, with the structure held.", "Cooled in UppASD, the model ends in a spiral or canted state, 0.70 meV per spin below this order. That gain is 1.0% of the cooled state's energy. In that state the V–V pairs at 2.73 Å that are opposed in this order have a mean cosine of −0.62, and the V–V pairs at 3.86 Å that are parallel in this order have a mean cosine of −0.14.", "In a classical Monte Carlo (UppASD) the cooled state orders at 239 K, against 534 K in mean field. Since that state isn't the collinear order that was calculated, neither of its temperatures is given as a value. Couplings from small turns may not hold so far from the calculated order, so they suggest only that turning some spins would lower it. In one direction its order has next to no stiffness, since its layers or chains are hardly coupled or since couplings cancel, and a lone layer or chain of such spins never quite orders. So the Monte Carlo's figure is only an estimate: the temperature at which the order spreads across the finite sample that was simulated, or across one of its layers. Whether and where the real crystal orders would depend on its anisotropy and on quantum fluctuations, which are left out.", "The remaining notes are on the crystal's structure and ground state.", "The crystal lies 17 meV per atom above another structure of this formula, one from our own calculations in space group Cmcm too but with its atoms arranged differently.", "A non-collinear magnetic order, of which none was calculated, is likely to be lower."]}, "run_times": {"this_property": ["r²SCAN single point (12 atoms, 100 k-points, spin-polarised, light settings): 9 s on 16 vCPUs (AMD EPYC).", "r²SCAN single point with exchange couplings (12 atoms, 540 k-points, spin-polarised): 2.1 h on 16 vCPUs (AMD EPYC).", "UppASD, classical Heisenberg Monte Carlo temperature scan with the model's ground state and spin waves (4 spins and 504 couplings per cell, supercells of some thousands of spins): 4.2 min on 16 vCPUs (AMD EPYC).", "Together these used 35 vCPU-hours."]}}